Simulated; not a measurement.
{"material": "amorphous Zr₅₇Hf₃₁Sr₁₂ oxide", "family": "amorphous high-κ oxides", "design": {"base": "Zr", "second": "Hf", "second_percent": 31, "third": "Sr", "third_percent": 12, "fourth": null, "fourth_percent": 0, "nitrogen": 0}, "nominal_atomic_percent": {"Hf": 10.76, "O": 65.28, "Sr": 4.17, "Zr": 19.79}, "method": "One cell of this glass, which learned potentials quenched from the melt and DFT then relaxed. One cell's values scatter about the glass's. Springs kept the hot anions from pairing. So fast a quench leaves more disorder than a real glass has, and the composition may really crystallise or unmix. VASP then calculated the cells in r²SCAN+rVV10 at one k-point, without spin. A cell counts as relaxed if no force is over 0.15 eV/Å. A learned potential proposes how the ions follow a strain or a field, and directions in which it slides are pinned. That can leave one cell's modulus a fifth too high. The moduli are Voigt's averages, an upper bound. Neighbours are counted within 1.32 times the cation's usual distance to its three nearest anions, and their means are over the cations. The mean bond length averages each kind of bond's median. The formation energy is from the elements' crystals and molecules, whose runs had their own cutoff and k-meshes, with no correction. The electrons' responses are plain r²SCAN's. The spectrum is of independent electrons on a finer mesh, with the empty bands raised by HSE06's shift. Tauc's line is fitted where α is 30,000 to 200,000 per cm, and no gap is given where it ends well below the cells' lowest transitions. The index is at 633 nm, from ε∞ in a finite field, with that spectrum's dispersion.", "check_against_measurements": {"summary": "Against measurements on dense films and bulk glasses of oxides and oxynitrides, this method's mean error, and its root-mean-square error in a change, were: density 1% low and 5% (45 cases); Young's modulus 18% low and 21% (29 cases); index 1% high and 3% (34 cases); dielectric constant κ 3% low and 37% (76 cases); Tauc gap 13% low and 23% (31 cases, and 1 with no value). Over amorphous materials of all sorts, they were 1% high and 2% for 50 bond lengths, and 1% high and 13% for 53 coordination numbers. No formation energy or thermal conductivity was compared.", "properties": {"density": {"bar": "met", "least_change_taken_as_resolved": "12%"}, "Young's modulus": {"bar": "missed, with an error in a change of 21% (23% among films), against a bar of 11% and 64% for predicting no change", "least_change_taken_as_resolved": "26%"}, "refractive index": {"bar": "missed, with an error in a change of 4.1% among films, against a bar of 3.5% and 19% for predicting no change", "least_change_taken_as_resolved": "7%"}, "dielectric constant κ": {"bar": "missed, with an error in a change of 37% (45% among films), against a bar of 15% and 90% for predicting no change", "least_change_taken_as_resolved": "57%"}, "Tauc gap": {"bar": "missed, with an error in a change of 23%, against a bar of 9% and 39% for predicting no change", "least_change_taken_as_resolved": "26%"}, "mean bond length": {"bar": "missed, with an error in a change of 2.7% among films, against a bar of 2% and 22% for predicting no change", "least_change_taken_as_resolved": "4%"}, "mean coordination number": {"bar": "missed, with an error in a change of 13% (15% among films), against a bar of 10% and 69% for predicting no change", "least_change_taken_as_resolved": "17%"}}}, "known_limit": "In the comparison with measurements, five of nine films with much La or Zr had a calculated κ of 1.6 to 1.8 times the measured one, though two of LaLuO₃ had a third too little. So a rise in κ that comes from adding either may not be real.", "atoms_in_the_cell": {"Hf": 11, "O": 66, "Sr": 4, "Zr": 20}, "density_g_per_cm3": 6.61, "youngs_modulus_gpa": 125.738, "mean_coordination": 6.429, "mean_bond_length_angstrom": 2.172, "formation_energy_ev_per_atom": -3.657, "static_dielectric_constant": 21.646, "refractive_index": 2.112, "tauc_gap_ev": 5.171, "bulk_modulus_gpa": 125.102, "shear_modulus_gpa": 47.182, "electronic_dielectric_constant": 4.316, "hse06_gap_between_levels_at_gamma_ev": 5.046, "failures": [], "structure_from_the_learned_potential": {"cubic_cell_side_angstrom": 10.952, "positions_angstrom": {"Hf": [[3.564, 8.853, 7.919], [9.367, 4.913, 4.171], [1.703, 4.917, 10.594], [9.202, 4.611, 9.906], [7.532, 7.395, 9.895], [8.174, 2.834, 6.917], [8.139, 10.005, 1.347], [10.856, 2.615, 1.743], [7.128, 6.201, 2.275], [2.866, 8.457, 4.817], [4.344, 6.699, 0.113]], "O": [[9.185, 8.52, 10.684], [9.631, 9.08, 2.45], [0.889, 1.74, 3.221], [10.352, 6.495, 5.312], [1.683, 1.544, 6.066], [8.786, 8.547, 5.487], [3.182, 7.372, 3.112], [0.993, 4.128, 6.303], [9.939, 10.38, 8.651], [7.517, 10.716, 6.744], [3.529, 2.093, 0.832], [5.51, 9.591, 7.816], [1.072, 8.439, 5.856], [1.139, 4.134, 1.482], [4.583, 8.105, 5.886], [3.768, 4.707, 10.626], [6.064, 0.744, 9.67], [10.682, 7.228, 7.928], [8.26, 6.014, 0.397], [6.095, 10.537, 1.534], [2.376, 6.223, 5.063], [4.04, 9.81, 3.778], [10.078, 3.318, 8.56], [8.322, 1.511, 8.572], [6.579, 2.925, 1.211], [2.942, 10.17, 6.366], [1.541, 5.089, 8.59], [3.589, 0.063, 9.339], [0.701, 8.464, 0.242], [0.358, 1.014, 0.407], [8.471, 5.993, 8.676], [7.495, 1.854, 5.106], [3.554, 4.451, 3.072], [2.408, 6.521, 0.841], [5.186, 2.392, 3.247], [7.289, 4.547, 3.574], [6.081, 7.157, 3.665], [6.278, 3.163, 6.973], [10.529, 10.431, 5.177], [3.864, 8.404, 9.873], [1.009, 1.06, 8.519], [8.8, 4.621, 6.11], [2.931, 7.019, 7.575], [7.99, 8.409, 8.093], [5.473, 5.548, 1.38], [6.723, 9.269, 10.242], [1.481, 2.957, 10.063], [8.268, 0.551, 2.863], [9.376, 3.079, 3.107], [9.384, 2.854, 0.158], [5.769, 6.581, 9.671], [1.484, 9.405, 3.431], [6.781, 9.822, 4.437], [4.478, 8.428, 1.244], [7.338, 3.78, 9.572], [0.563, 7.176, 2.644], [9.777, 1.807, 5.943], [0.373, 4.442, 3.895], [3.522, 2.936, 7.926], [8.565, 0.342, 10.763], [9.103, 6.398, 2.889], [1.542, 9.39, 8.414], [10.734, 5.792, 10.737], [2.893, 10.459, 0.916], [7.268, 8.139, 1.595], [6.882, 6.699, 6.355]], "Sr": [[4.865, 1.09, 7.24], [4.998, 5.568, 5.025], [5.21, 4.565, 8.515], [3.147, 0.889, 3.107]], "Zr": [[10.216, 1.423, 9.565], [2.324, 1.056, 10.542], [8.86, 6.804, 6.787], [8.527, 0.01, 4.978], [0.381, 2.596, 4.989], [7.681, 10.41, 8.743], [1.257, 6.224, 6.805], [4.843, 10.057, 10.722], [4.612, 3.595, 1.601], [7.192, 2.404, 3.211], [10.86, 8.675, 9.308], [1.019, 10.613, 6.759], [5.608, 8.999, 2.942], [7.296, 2.06, 10.527], [1.63, 3.058, 7.917], [10.569, 8.451, 4.297], [6.529, 8.708, 6.218], [1.94, 5.614, 3.083], [2.207, 8.609, 1.695], [10.041, 7.286, 1.194]]}}, "structure_relaxed_by_dft": {"cubic_cell_side_angstrom": 10.927, "positions_angstrom": {"Hf": [[3.585, 8.845, 7.905], [9.356, 4.903, 4.17], [1.686, 4.897, 10.601], [9.192, 4.609, 9.872], [7.516, 7.377, 9.871], [8.116, 2.844, 6.88], [8.123, 9.973, 1.308], [10.832, 2.577, 1.709], [7.124, 6.185, 2.27], [2.877, 8.403, 4.82], [4.324, 6.69, 0.137]], "O": [[9.159, 8.504, 10.673], [9.598, 9.062, 2.447], [0.92, 1.757, 3.2], [10.331, 6.488, 5.289], [1.693, 1.548, 6.084], [8.752, 8.539, 5.464], [3.172, 7.339, 3.094], [1.009, 4.126, 6.303], [9.915, 10.353, 8.621], [7.509, 10.71, 6.711], [3.505, 2.093, 0.792], [5.535, 9.592, 7.827], [1.077, 8.407, 5.857], [1.093, 4.149, 1.507], [4.589, 8.125, 5.897], [3.753, 4.684, 10.634], [6.032, 0.749, 9.644], [10.664, 7.211, 7.911], [8.247, 5.989, 0.4], [6.093, 10.52, 1.542], [2.402, 6.206, 5.068], [4.001, 9.761, 3.726], [10.062, 3.321, 8.515], [8.288, 1.525, 8.529], [6.563, 2.933, 1.186], [2.946, 10.151, 6.347], [1.561, 5.079, 8.596], [3.581, 0.016, 9.285], [0.699, 8.472, 0.262], [0.339, 0.963, 0.4], [8.465, 5.994, 8.66], [7.474, 1.862, 5.083], [3.528, 4.403, 3.059], [2.387, 6.525, 0.82], [5.186, 2.385, 3.236], [7.28, 4.54, 3.576], [6.085, 7.134, 3.678], [6.204, 3.228, 6.869], [10.51, 10.413, 5.176], [3.898, 8.373, 9.848], [1.012, 1.034, 8.513], [8.77, 4.622, 6.106], [2.955, 7.004, 7.569], [7.973, 8.398, 8.073], [5.446, 5.546, 1.412], [6.728, 9.254, 10.249], [1.34, 2.939, 10.085], [8.267, 0.56, 2.831], [9.367, 3.085, 3.065], [9.351, 2.859, 0.142], [5.768, 6.542, 9.686], [1.466, 9.374, 3.449], [6.756, 9.818, 4.425], [4.463, 8.414, 1.249], [7.323, 3.779, 9.481], [0.569, 7.156, 2.643], [9.744, 1.834, 5.922], [0.376, 4.432, 3.926], [3.471, 2.858, 8.094], [8.535, 0.35, 10.712], [9.094, 6.388, 2.889], [1.55, 9.358, 8.402], [10.719, 5.809, 10.687], [2.888, 10.449, 0.891], [7.251, 8.111, 1.59], [6.87, 6.683, 6.365]], "Sr": [[4.794, 1.101, 7.204], [5.139, 5.408, 5.015], [5.14, 4.573, 8.498], [3.161, 0.892, 3.077]], "Zr": [[10.184, 1.419, 9.539], [2.312, 1.04, 10.473], [8.851, 6.792, 6.775], [8.51, 0.012, 4.944], [0.396, 2.586, 4.975], [7.635, 10.401, 8.709], [1.275, 6.213, 6.806], [4.839, 10.034, 10.7], [4.595, 3.591, 1.573], [7.195, 2.396, 3.178], [10.842, 8.66, 9.3], [1.017, 10.575, 6.745], [5.608, 8.971, 2.941], [7.276, 2.074, 10.472], [1.574, 3.053, 7.929], [10.548, 8.427, 4.278], [6.539, 8.697, 6.207], [1.937, 5.595, 3.101], [2.204, 8.604, 1.707], [10.025, 7.263, 1.194]]}}, "run_times": ["melt and quench on the learned potential PET-MAD-S 1.6 (with VASP's single points, to correct its pressure), 6 runs (100 to 101 atoms): 5,103 to 11,406 s each on 4 vCPUs (AMD EPYC).", "r²SCAN+rVV10 relaxation in VASP, 6 runs (100 to 101 atoms): 336 to 1,282 s each on 16 vCPUs (AMD EPYC).", "r²SCAN response to a field in VASP, 4 runs (100 to 101 atoms): 1,116 to 3,236 s each on 16 vCPUs (AMD EPYC, Intel Xeon).", "r²SCAN+rVV10 force constants in VASP, 4 runs (100 to 101 atoms): 520 to 1,169 s each on 16 vCPUs (AMD EPYC, Intel Xeon).", "r²SCAN+rVV10 elastic constants in VASP, 6 runs (100 to 101 atoms): 940 to 1,561 s each on 16 vCPUs (AMD EPYC).", "HSE06 levels in VASP, 4 runs (100 to 101 atoms): 239 to 316 s each on 16 vCPUs (AMD EPYC).", "r²SCAN optical spectrum in VASP, 4 runs (100 to 101 atoms): 632 to 1,323 s each on 16 vCPUs (AMD EPYC)."]}